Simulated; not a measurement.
{"formula": "Zn3GaAlSe6", "space_group": "R3", "property": "dielectric response", "method": {"name": "r²SCAN perturbation theory, at 0 K", "program": "dft", "known_error": "In our tests against measurements, in r²SCAN, electronic permittivities of main-group and closed-shell compounds were typically 4% too high (65 crystals), and static ones under 20 were 4% off (85, mostly measured at room temperature)."}, "notes": ["The indices and the reflectance, at normal incidence, hold well below the gap and above the vibrations, and the polarisability is by Clausius and Mossotti's relation. A single permittivity is a mean over directions, and the single index and the reflectance follow from the mean electronic permittivity. The principal indices are listed lowest first, and the birefringence is their spread.", "Tensors have x along a and y in the plane of a and b, and a Born tensor is that of the atom at its site's listed position, with a row for each direction of the field. An element's sites are numbered in the structure's order.", "The listed frequencies are harmonic, at Γ and transverse, with each degenerate set given once. Stability away from Γ wasn't calculated.", "The static permittivity is for a cell that keeps its shape, so it leaves out any part from a piezoelectric strain.", "The remaining notes are on the crystal's structure and ground state.", "The gap in r²SCAN is typically 20 to 30% too narrow, by our tests."], "caution": "Some of these results are doubtful; see the notes after them.", "values": {"static_permittivity": 9.24, "electronic_permittivity": 6.12, "ionic_permittivity": 3.11, "refractive_index": 2.47, "principal_refractive_indices": [2.463, 2.463, 2.497], "birefringence": 0.034, "reflectance_below_the_gap": 0.18, "electronic_polarisability_Å3_per_formula_unit": 39.7, "static_permittivity_tensor": [[9.01, 0, 0], [0, 9.01, 0], [0, 0, 9.69]], "electronic_permittivity_tensor": [[6.07, 0, 0], [0, 6.07, 0], [0, 0, 6.24]], "born_charges_e": [{"site": "Zn", "mean": 2.0, "tensor": [[1.99, -0.03, 0.28], [-0.03, 1.97, -0.02], [0.16, -0.24, 2.05]]}, {"site": "Ga", "mean": 2.6, "tensor": [[2.51, 0.48, 0], [-0.48, 2.51, 0], [0, 0, 2.79]]}, {"site": "Al", "mean": 2.53, "tensor": [[2.47, -0.66, 0], [0.66, 2.47, 0], [0, 0, 2.64]]}, {"site": "Se1", "mean": -2.03, "tensor": [[-1.89, -0.01, 0], [0.01, -1.89, 0], [0, 0, -2.32]]}, {"site": "Se2", "mean": -2.08, "tensor": [[-2.0, 0.04, 0], [-0.04, -2.0, 0], [0, 0, -2.25]]}, {"site": "Se3", "mean": -1.71, "tensor": [[-1.98, -0.04, 0], [0.04, -1.98, 0], [0, 0, -1.17]]}, {"site": "Se4", "mean": -1.78, "tensor": [[-1.04, 0, -0.34], [-0.12, -2.34, -0.07], [-0.42, 0.01, -1.95]]}], "infrared_active_frequencies_cm-1": [57, 73, 76, 89, 93, 118, 125, 164, 174, 180, 187, 198, 202, 208, 231, 238, 241, 248, 342, 347], "permittivity_that_each_adds": [0.02, 0.2, 0.13, 0.01, 0.06, 0.08, 0.05, 0.12, 0.27, 0.28, 0.38, 0.12, 0.11, 0.0, 0.23, 0.03, 0.12, 0.43, 0.18, 0.3], "other_optical_frequencies_cm-1": [], "highest_polar_longitudinal_frequency_cm-1": 363}, "structure": {"cell": {"a": 6.867, "c": 19.354}, "sites": [["Zn", "9b", 0.0057, 0.3154, 0], ["Ga", "3a", 0, 0, 0.1647], ["Al", "3a", 0, 0, 0.5006], ["Se", "3a", 0, 0, 0.2907], ["Se", "3a", 0, 0, 0.6261], ["Se", "3a", 0, 0, 0.9478], ["Se", "9b", 0.0005, 0.3363, 0.127]], "relaxed_in": "r²SCAN", "starting_structure": "a calculated one, made by putting other elements into a structure from the Materials Project or the Crystallography Open Database and relaxing it with the learned potential PET-OMat"}, "ground_state": {"method": "r²SCAN", "program": "dft", "energy_above_hull_meV_per_atom": 22, "magnetic_order": "none"}, "notes_on_the_results": {"notes": ["The k-mesh may be coarse for the vibrations. It wasn't refined further, since a small error in their forces would change the static permittivity by under 4%.", "Of the 3.11 that the ions add to the mean permittivity, 0.43 comes from the vibration at 248 cm⁻¹ (kinetic energy 47% Se, 39% Zn and 13% Ga), 0.38 from that at 187 cm⁻¹ (72% Se and 26% Zn) and 0.30 from that at 347 cm⁻¹ (82% Al and 16% Se). The lowest vibration that adds 0.1 or more is at 73 cm⁻¹ (50% Se and 48% Zn), and adds 0.20. The polar vibrations' mean frequency, weighted by what each adds and taken over inverse squares, is 153 cm⁻¹. That leaves out those under 73 cm⁻¹, which together add only 0.02.", "The lowest optical vibration's kinetic energy is 57% Se, 27% Zn and 13% Ga, and the highest one's 82% Al and 16% Se."]}, "run_times": {"this_property": ["r²SCAN DFPT Γ-point phonons, permittivity and Born charges with their ground state (11 atoms, 4×4×4 k-mesh, further k-points of its own for the field's response): 84 s on 16 vCPUs (AMD EPYC)."]}}